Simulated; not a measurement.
{"material": "amorphous SiO₂/largely crystalline HfO₂ with an oxide layer of 50% B and 50% Ca, at 10.9×10¹⁴ cations/cm²", "family": "thinner and thicker dipole layers between amorphous silica and largely crystalline hafnia", "design": {"dopant": "B", "codopant": "Ca", "share": 50, "cations": 12}, "added_cations_1e14_per_cm2": {"B": 5.44, "Ca": 5.44}, "method": "Learned potentials made this structure. NEP89 quenched the two films, and PET-MAD relaxed them, and then, with every mass set to 25 u, melted the middle of the stack at 5000 K, held it at 3200 K for 4.5 ps, cooled it to 1400 K in 9 ps and then to 100 K, and relaxed it. r²SCAN at 500 eV (PAW, Γ point, dipole correction) then relaxed it for up to 12 steps, towards 0.12 eV/Å. Atoms tagged 0 stayed where the potentials put them, and those tagged 2 moved as one body. The undoped stacks' and crystalline oxides' values were calculated beforehand in the DFT code, with the same PAW files. A threshold shift is the vacuum step of a blank, which is the same stack with a layer of HfO₂, less this stack's. The blank's layer has as many cations as this one. What HSE06 adds to the blank is taken from a blank with eight. No cell was tested for whether bonds still join the silica to the hafnia.", "check_against_measurements": "At this dose the method failed its check. With La, Al and Y, mean shifts from the blank were 0.37 V off, where predicting no shift gives 0.29, though the three came out in the measured order. From the stack with no layer, which wasn't the check's zero, they were 0.20 V off. The measured values were interpolated or scaled from other doses, and the other elements and quantities are unchecked at this one. No measured shift was compared for B. No measured shift was compared for Ca.", "limits": "There is no silicon channel, gate metal or fixed charge, and the layer was put at the interface by hand. The potentials have no explicit long-range electrostatics. PET-MAD's energies favour large dipoles more than r²SCAN's do, so it probably exaggerates differences between layers. The slab's free faces can set its gap. The melt's height is fixed by an assumed volume for each oxide, which the added thickness mostly repeats.", "note": "This is one small glass. Its step scatters from glass to glass by 0.6 to 1.2 V, depending on the layer, so only the mean of many is a prediction. A state's shares are as the DFT code divides it among the atoms, and another division would give other shares.", "zero_of_the_shifts": "The blank only adds HfO₂ to HfO₂, which should shift nothing, yet its vacuum step lies 0.41 ± 0.05 V from that of the stack with no layer, for an unknown cause. So the zero of these shifts is unsure by about that much, and those from the blank were mostly more negative than the measured ones.", "threshold_shift_of_all_cells_V": {"mean": -0.853, "standard_error": 0.074, "cells": 128, "mean_from_the_stack_with_no_layer": -0.443}, "r2SCAN": {"vacuum_step_hafnia_less_silica_eV": 0.71, "slab_gap_eV": 3.478, "highest_filled_state_shares": {"Si": 0.0, "O": 0.95, "Hf": 0.05, "Ca": 0.0, "B": 0.0}, "lowest_empty_state_shares": {"Si": 0.31, "O": 0.66, "Hf": 0.0, "Ca": 0.03, "B": 0.0}, "threshold_shift_V": -2.562, "largest_force_left_eV_per_angstrom": 0.273, "dopants": {"B": {"effective_coordination_number": 2.79, "oxygen_bond_angstrom": 1.353, "share_of_its_oxygens_on_Si": 0.41, "share_of_its_oxygens_on_Hf": 0.35}, "Ca": {"effective_coordination_number": 4.95, "oxygen_bond_angstrom": 2.347, "share_of_its_oxygens_on_Si": 0.38, "share_of_its_oxygens_on_Hf": 0.46}}, "Si_O_Si_bridges": 42, "oxygens_on_one_Si": 12, "O_O_bonds": 0}, "structure_from_the_learned_potentials": {"cell_angstrom": [10.5, 10.5, 30.0], "elements": "Si O O O O O O Si O Si O O Si O Si Si O O O O O O O Si O Si Si Si O Si O O Si O Si O O O Si Si O O O O O O Si Si O O O O O O Si Si O O O O O Si Si O O O O Si O Si O Si Hf O O Hf O O Hf Hf Hf O O Hf O O Hf O O O O O O Hf Hf O O Hf O O O O O O O O Hf O O Hf O O Hf Hf O O Hf O O O O O O Hf O Hf O O O Hf O O O Hf Hf Hf Hf O O O O O Hf Hf O Ca Ca B O O B O Ca O Ca O O O O O B O B O O O O B Ca Ca B", "tags": "111010101010111010011001010101100011111010010110000111001101001101000001211112221112221121212212111211121112221221221211222121111212212121212222111111111111111111111111111", "positions_angstrom": [[10.116, 4.563, 11.722], [4.971, 7.502, 12.37], [7.318, 4.611, 16.293], [4.388, 4.452, 6.324], [3.075, 9.137, 11.646], [7.135, 4.186, 6.257], [1.686, 0.602, 14.628], [8.097, 5.47, 6.632], [9.246, 3.196, 11.855], [2.338, 1.19, 6.068], [6.235, 1.517, 10.06], [5.652, 2.505, 7.701], [5.8, 6.335, 9.286], [7.211, 6.6, 10.017], [1.567, 7.745, 15.743], [0.326, 8.301, 8.693], [1.076, 7.354, 12.247], [5.387, 7.601, 8.302], [7.51, 8.94, 7.235], [9.832, 1.316, 13.612], [7.513, 6.931, 16.931], [2.685, 3.723, 8.036], [7.8, 0.941, 7.826], [1.609, 2.657, 11.041], [9.202, 10.196, 5.68], [8.62, 2.209, 12.999], [0.176, 9.542, 6.011], [4.536, 9.053, 12.309], [9.549, 5.746, 5.932], [6.141, 0.958, 11.644], [0.996, 6.547, 14.794], [5.148, 8.707, 6.04], [6.307, 1.23, 8.473], [0.181, 9.492, 7.625], [1.489, 8.761, 11.564], [7.837, 3.135, 14.069], [9.356, 7.822, 9.316], [4.714, 6.039, 10.461], [8.729, 6.323, 9.475], [5.132, 10.328, 6.296], [2.7, 8.409, 14.763], [1.743, 5.409, 6.096], [5.978, 4.854, 8.538], [5.312, 3.425, 15.032], [0.517, 6.892, 7.903], [3.118, 2.498, 10.219], [6.866, 3.317, 15.398], [0.481, 6.482, 6.329], [0.49, 7.967, 5.543], [2.345, 2.781, 5.611], [3.814, 0.568, 5.751], [10.033, 5.381, 13.08], [1.263, 8.696, 9.931], [1.183, 4.153, 11.431], [2.765, 4.144, 6.466], [6.256, 7.944, 6.971], [9.584, 5.458, 10.507], [4.504, 9.593, 13.863], [8.501, 5.274, 8.208], [5.064, 1.854, 12.404], [6.557, 0.323, 5.633], [7.849, 10.387, 6.564], [0.826, 0.703, 13.301], [5.671, 9.907, 11.54], [1.267, 0.123, 5.439], [0.862, 2.265, 9.641], [5.297, 0.058, 7.922], [2.272, 2.344, 8.782], [1.971, 1.234, 7.652], [5.749, 4.013, 7.147], [7.004, 6.656, 6.352], [0.046, 6.877, 13.476], [10.09, 2.138, 24.126], [4.46, 2.205, 18.884], [7.268, 3.985, 20.882], [0.44, 5.647, 20.433], [9.758, 9.325, 18.846], [3.693, 3.887, 24.553], [2.25, 7.386, 23.031], [4.841, 5.636, 24.119], [3.32, 3.807, 19.161], [6.992, 9.501, 18.64], [4.685, 7.398, 20.8], [10.089, 5.638, 24.135], [6.09, 5.636, 22.534], [6.132, 0.385, 24.5], [0.666, 2.087, 20.409], [2.021, 3.862, 20.738], [8.941, 7.389, 24.561], [7.252, 2.132, 19.018], [8.944, 0.394, 24.561], [2.035, 0.433, 20.872], [8.942, 3.886, 24.556], [4.839, 9.133, 24.125], [0.558, 9.161, 20.405], [0.84, 9.131, 22.549], [4.383, 5.218, 12.64], [5.843, 5.653, 20.397], [0.513, 8.774, 16.289], [0.884, 3.889, 24.499], [7.169, 7.374, 20.773], [8.831, 0.41, 16.926], [9.65, 5.415, 18.863], [3.368, 9.134, 22.737], [2.781, 4.494, 17.148], [2.0, 7.344, 20.922], [3.244, 7.414, 19.388], [8.62, 2.139, 22.737], [0.884, 0.388, 24.499], [7.506, 7.388, 23.028], [9.974, 0.432, 20.735], [3.692, 7.386, 24.552], [10.091, 9.137, 24.136], [5.528, 9.437, 17.076], [8.619, 9.14, 22.75], [3.364, 5.636, 22.736], [8.581, 3.783, 19.314], [0.847, 2.137, 22.544], [1.956, 1.942, 18.759], [7.271, 0.3, 20.891], [0.838, 5.641, 22.547], [3.371, 2.135, 22.742], [6.133, 3.893, 24.5], [5.851, 2.124, 20.418], [3.693, 0.384, 24.555], [5.944, 9.094, 20.436], [9.773, 2.142, 18.861], [4.762, 3.9, 20.668], [2.066, 9.17, 18.972], [7.507, 0.389, 23.033], [10.041, 7.4, 20.649], [8.618, 5.639, 22.746], [6.132, 7.382, 24.495], [8.568, 0.433, 19.186], [7.504, 3.889, 23.027], [3.306, 0.4, 19.075], [4.839, 2.136, 24.132], [9.971, 3.817, 20.804], [6.093, 2.142, 22.549], [4.749, 0.32, 20.512], [0.883, 7.388, 24.509], [6.093, 9.132, 22.542], [2.255, 3.886, 23.027], [2.256, 0.385, 23.028], [6.94, 10.15, 15.798], [4.902, 3.643, 11.088], [8.549, 7.414, 18.964], [7.253, 5.642, 17.226], [1.787, 5.821, 18.819], [7.146, 1.961, 16.229], [4.014, 8.687, 14.831], [7.024, 5.262, 18.586], [0.592, 0.651, 16.74], [9.395, 7.878, 13.82], [3.926, 1.553, 14.502], [0.65, 9.912, 12.318], [4.839, 8.115, 15.737], [4.323, 5.688, 18.964], [7.62, 1.155, 12.261], [1.658, 1.727, 12.308], [2.253, 5.66, 17.522], [4.078, 0.233, 17.045], [1.411, 3.171, 15.326], [0.442, 2.859, 16.042], [2.426, 3.418, 14.584], [4.581, 8.855, 18.797], [2.456, 6.87, 16.857], [7.677, 0.717, 16.291], [8.759, 8.543, 15.758], [3.856, 5.107, 14.96], [4.661, 6.266, 11.88]]}, "structure_after_r2SCAN": {"cell_angstrom": [10.5, 10.5, 30.0], "elements": "Si O O O O O O Si O Si O O Si O Si Si O O O O O O O Si O Si Si Si O Si O O Si O Si O O O Si Si O O O O O O Si Si O O O O O O Si Si O O O O O Si Si O O O O Si O Si O Si Hf O O Hf O O Hf Hf Hf O O Hf O O Hf O O O O O O Hf Hf O O Hf O O O O O O O O Hf O O Hf O O Hf Hf O O Hf O O O O O O Hf O Hf O O O Hf O O O Hf Hf Hf Hf O O O O O Hf Hf O Ca Ca B O O B O Ca O Ca O O O O O B O B O O O O B Ca Ca B", "tags": "111010101010111010011001010101100011111010010110000111001101001101000001211112221112221121212212111211121112221221221211222121111212212121212222111111111111111111111111111", "positions_angstrom": [[10.257, 4.581, 11.676], [5.292, 7.463, 12.268], [7.503, 4.664, 15.978], [4.388, 4.452, 6.324], [3.321, 9.013, 11.514], [7.135, 4.186, 6.257], [1.994, 0.506, 14.529], [8.097, 5.47, 6.632], [9.567, 3.11, 11.792], [2.338, 1.19, 6.068], [6.296, 1.56, 10.04], [5.652, 2.505, 7.701], [5.804, 6.32, 9.293], [7.227, 6.603, 9.997], [2.101, 7.458, 15.578], [0.326, 8.301, 8.693], [1.273, 7.305, 12.13], [5.387, 7.601, 8.302], [7.51, 8.94, 7.235], [10.028, 1.169, 13.56], [7.969, 6.846, 16.857], [2.685, 3.723, 8.036], [7.8, 0.941, 7.826], [1.638, 2.69, 11.025], [9.202, 10.196, 5.68], [8.881, 2.091, 12.879], [0.176, 9.542, 6.011], [4.795, 8.987, 12.174], [9.549, 5.746, 5.932], [6.35, 0.894, 11.588], [1.301, 6.411, 14.631], [5.148, 8.707, 6.04], [6.307, 1.23, 8.473], [0.181, 9.492, 7.625], [1.714, 8.707, 11.471], [8.073, 3.05, 13.882], [9.376, 7.82, 9.339], [4.756, 5.962, 10.485], [8.747, 6.314, 9.482], [5.132, 10.328, 6.296], [3.235, 8.078, 14.572], [1.743, 5.409, 6.096], [5.978, 4.854, 8.538], [5.768, 2.94, 15.178], [0.517, 6.892, 7.903], [3.146, 2.463, 10.192], [7.332, 3.161, 15.345], [0.481, 6.482, 6.329], [0.49, 7.967, 5.543], [2.345, 2.781, 5.611], [3.814, 0.568, 5.751], [10.132, 5.426, 13.004], [1.36, 8.677, 9.854], [1.338, 4.236, 11.35], [2.765, 4.144, 6.466], [6.256, 7.944, 6.971], [9.622, 5.409, 10.459], [4.855, 9.504, 13.733], [8.501, 5.274, 8.208], [5.294, 1.718, 12.441], [6.557, 0.323, 5.633], [7.849, 10.387, 6.564], [1.059, 0.644, 13.26], [5.885, 9.855, 11.354], [1.267, 0.123, 5.439], [0.867, 2.305, 9.633], [5.297, 0.058, 7.922], [2.272, 2.344, 8.782], [1.971, 1.234, 7.652], [5.749, 4.013, 7.147], [7.004, 6.656, 6.352], [0.297, 6.866, 13.418], [10.833, 1.789, 23.948], [5.173, 1.837, 18.72], [7.997, 3.672, 20.682], [1.172, 5.298, 20.268], [10.42, 8.96, 18.685], [4.436, 3.537, 24.375], [2.993, 7.036, 22.853], [5.584, 5.286, 23.941], [4.056, 3.45, 18.996], [7.681, 9.223, 18.453], [5.41, 7.06, 20.637], [10.832, 5.288, 23.957], [6.833, 5.287, 22.356], [6.875, 0.036, 24.322], [1.385, 1.745, 20.245], [2.74, 3.524, 20.538], [9.684, 7.039, 24.384], [7.968, 1.785, 18.878], [9.687, 0.045, 24.383], [2.763, 0.111, 20.685], [9.685, 3.536, 24.378], [5.582, 8.783, 23.947], [1.257, 8.797, 20.236], [1.583, 8.781, 22.372], [4.889, 5.164, 12.719], [6.568, 5.315, 20.232], [1.197, 8.549, 16.253], [1.626, 3.539, 24.321], [7.893, 7.028, 20.587], [9.479, 0.205, 16.8], [10.387, 5.056, 18.677], [4.111, 8.785, 22.559], [3.455, 4.131, 17.036], [2.718, 6.97, 20.757], [3.974, 7.074, 19.248], [9.363, 1.789, 22.559], [1.627, 0.038, 24.321], [8.249, 7.038, 22.85], [10.7, 0.09, 20.564], [4.435, 7.036, 24.374], [10.834, 8.787, 23.958], [6.196, 9.145, 16.895], [9.362, 8.79, 22.572], [4.107, 5.286, 22.558], [9.308, 3.441, 19.126], [1.59, 1.787, 22.366], [2.654, 1.592, 18.556], [7.99, -0.056, 20.726], [1.581, 5.291, 22.37], [4.114, 1.785, 22.565], [6.876, 3.543, 24.322], [6.559, 1.771, 20.26], [4.436, 0.034, 24.378], [6.67, 8.753, 20.26], [10.509, 1.796, 18.667], [5.486, 3.556, 20.488], [2.776, 8.796, 18.841], [8.25, 0.039, 22.855], [10.758, 7.038, 20.486], [9.361, 5.289, 22.568], [6.875, 7.033, 24.317], [9.264, 0.083, 19.054], [8.246, 3.539, 22.85], [4.004, 0.034, 18.924], [5.582, 1.786, 23.954], [10.683, 3.462, 20.623], [6.836, 1.793, 22.371], [5.465, -0.036, 20.345], [1.626, 7.038, 24.331], [6.836, 8.782, 22.364], [2.998, 3.536, 22.849], [2.999, 0.035, 22.851], [7.425, 10.312, 15.78], [4.919, 3.518, 11.223], [9.267, 7.026, 18.822], [7.725, 5.528, 17.055], [2.477, 5.574, 18.622], [8.15, 2.08, 16.222], [4.517, 8.474, 14.658], [7.737, 4.984, 18.366], [1.188, 0.737, 16.718], [9.748, 7.939, 13.848], [4.363, 1.255, 14.64], [0.946, 9.9, 12.216], [5.444, 7.934, 15.472], [5.044, 5.348, 18.779], [7.874, 1.086, 12.079], [1.728, 1.8, 12.302], [2.89, 5.31, 17.34], [4.67, -0.121, 16.856], [1.992, 3.19, 15.108], [1.008, 2.894, 15.816], [3.041, 3.343, 14.393], [5.284, 8.532, 18.615], [3.033, 6.404, 16.493], [8.342, 0.727, 16.254], [9.44, 8.537, 15.889], [4.626, 4.876, 15.051], [4.961, 6.204, 11.897]]}, "run_times": ["melt and quench of 2 cells with the learned potential PET-MAD, 64 runs (171 atoms): 2,069 to 6,524 s each on 4 vCPUs (AMD EPYC, Intel Xeon).", "r²SCAN relaxation, 128 runs (171 atoms): 123 to 849 s each on 16 vCPUs (AMD EPYC, Intel Xeon).", "HSE06 single point, 4 runs (171 atoms): 473 to 707 s each on 16 vCPUs (AMD EPYC)."]}